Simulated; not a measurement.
{"formula": "MnWO4", "space_group": "I-4m2", "property": "altermagnetism and spin splitting", "method": {"name": "r²SCAN+U (U = 1.7 eV on Mn and 3 eV on W)", "program": "dft", "known_error": "Its classing of a given order agreed with a second analysis for all 137 antiferromagnets in our tests, so it is as sure as the calculated order and structure."}, "notes": ["In the calculated order, spins are opposed in all of the Mn–Mn pairs at 3.82 Å and in none at 5.40 Å. The real crystal's pattern can be another.", "The values leave out spin–orbit coupling.", "The remaining notes are on the crystal's structure and ground state.", "r²SCAN+U can choose the wrong magnetic order, or give one to a crystal that really has none."], "caution": "The crystal's structure or ground state is in some doubt; see the notes after the results.", "structure": {"cell": {"a": 3.816, "c": 11.004}, "sites": [["Mn", "2a", 0, 0, 0], ["W", "2c", 0, 0.5, 0.25], ["O", "4e", 0, 0, 0.2393], ["O", "4f", 0, 0.5, 0.0778]], "relaxed_in": "r²SCAN+U (U = 1.7 eV on Mn and 3 eV on W)", "starting_structure": "a calculated one from the Alexandria database"}, "values": {"is_altermagnet": false, "largest_spin_moment_within_a_sphere_μB": 4.14}, "measured": ["Measured on MnWO4 (P2/c): ordered moment 4.6 μB (for Mn, at a low temperature, by neutron powder diffraction, on a polycrystal)."], "ground_state": {"method": "r²SCAN+U", "program": "dft", "energy_above_hull_meV_per_atom": 123, "magnetic_order": "antiferromagnetic"}, "notes_on_the_results": {"notes": ["It isn't an altermagnet, since a translation takes one spin's atoms to the other's, which makes the two spins' bands the same at every k-point. None of the orders that were searched is one.", "The remaining notes are on the crystal's structure and ground state.", "The crystal lies 123 meV per atom above another structure of this formula, a measured one (COD 9013908) in space group P2/c.", "The crystal comes out as a metal with its U, which suits insulators: a U favours moments, and an order of charges or orbitals that would open a gap can be missed."]}}